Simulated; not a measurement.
{"formula": "Ba3SrPa2O9", "space_group": "C2", "property": "band gap", "method": {"name": "HSE06, without phonons or spin–orbit coupling, but for the values that name the coupling", "program": "dft", "known_error": "In our three tests on gaps that end in an empty f level, HSE06 without spin–orbit coupling lay 0 to 1.1 eV above the measured optical gap."}, "notes": ["HSE06's band edges were sought on its k-mesh, at points where the ground state's bands lie at or near their edges, and where its own levels pointed to a narrower gap. So a place that symmetry doesn't fix is usually taken from those bands, and is only rough.", "The change that spin–orbit coupling makes to the gap is from HSE06 made self-consistent with it.", "Coordinates of k are in the reciprocal axes of the conventional cell.", "The remaining notes are on the crystal's structure and ground state.", "Few compounds of Pa have been made, so a missing competing phase is likelier than usual."], "structure": {"cell": {"a": 10.737, "b": 6.327, "c": 7.782, "beta": 90.78}, "sites": [["Ba", "2a", 0, 0, 0], ["Ba", "4c", 0.1583, 0.4833, 0.66], ["Sr", "2b", 0, 0.9749, 0.5], ["Pa", "4c", 0.1722, 0.4894, 0.1631], ["O", "2a", 0, 0.5695, 0], ["O", "4c", 0.0689, 0.2618, 0.3052], ["O", "4c", 0.1371, 0.7173, 0.356], ["O", "4c", 0.1576, 0.8947, 0.7241], ["O", "4c", 0.2145, 0.2449, 0.9633]], "relaxed_in": "r²SCAN", "starting_structure": "a guess, made by putting other elements into another crystal's structure, and relaxing or resizing it with learned potentials"}, "values": {"band_gap_eV": 5.19, "gap_type": "indirect", "valence_top_at": "near k = (0.97, 0.18, 0.02)", "conduction_bottom_at": "zone-boundary point k = (0.5, 0.5, −0.5)", "least_direct_gap_eV": 5.28, "least_direct_gap_at": "near k = (0.6, 0, 0.47)", "band_gap_with_spin_orbit_eV": 4.83, "least_direct_gap_with_spin_orbit_eV": 4.92}, "ground_state": {"method": "r²SCAN", "program": "dft", "energy_above_hull_meV_per_atom": 0, "band_gap_eV": 3.68, "band_gap_with_spin_orbit_eV": 3.3, "magnetic_order": "none"}, "notes_on_the_results": {"notes": ["The remaining notes are on the crystal's structure and ground state.", "The crystal's relaxation began in space group P1 with 15 atoms in the primitive cell, and ended within 0.03 Å of the higher symmetry of space group C2."]}, "run_times": {"this_property": ["HSE06 single point with band energies, 2 runs (15 atoms): 2.1 min (18 k-points, bands at 5 k-points) and 3.9 min (3×3×3 k-mesh, bands at 11 k-points) on 16 vCPUs (Intel Xeon).", "HSE06+SOC single point with band energies (15 atoms, 18 k-points, bands at 5 k-points): 11 min on 16 vCPUs (Intel Xeon).", "Together these used 4.6 vCPU-hours."]}}